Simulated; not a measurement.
{"formula": "MnAu4", "space_group": "Immm", "property": "magnetocrystalline anisotropy and orbital moments", "method": {"name": "r²SCAN with spin–orbit coupling, in the projected form, by second variation, summed by tetrahedra", "program": "dft", "known_error": "On 20 ferromagnetic metals in our tests, given their measured structures and orders, it had the measured easy direction for 16 and the anisotropy constant within a factor of two for 10, but another order can reverse its sign. r²SCAN has no unique form for spins that can tilt. On 60 random magnets with small cells, in the DFT code but with smearing, older PAW data and coarser k-meshes, the spin–orbit part in its multicollinear form, which we trust less, differed from the projected form's by a median of 21%, and had the other sign for 6. In the projected form, second variation came within 10% of self-consistent runs for 56 of the 58 of those that had both."}, "notes": ["With so heavy an element, second variation can be a third off a self-consistent result.", "The anisotropy is for 0 K, and includes the dipolar energy. We haven't tested the orbital moments against measurements.", "An element's sites are numbered as they come in the structure.", "The remaining notes are on the crystal's structure and ground state.", "r²SCAN can give a metal moments that are too large, or that the real one lacks, and can choose the wrong order."], "caution": "Some of these results are doubtful; see the notes after them.", "structure": {"cell": {"a": 3.408, "b": 3.489, "c": 14.465}, "sites": [["Mn", "2a", 0, 0, 0], ["Au", "4i", 0, 0, 0.1983], ["Au", "4i", 0, 0, 0.4044]], "relaxed_in": "r²SCAN", "starting_structure": "a calculated one from the Alexandria database"}, "values": {"anisotropy_constant_MJ_per_m3": 0.0048, "anisotropy_energy_meV_per_magnetic_atom": 0.0026, "hard_axis": "c", "direction_is_clear_of_the_k_point_error": false, "spin_magnetisation_T": 0.59, "orbital_moments_μB": {"spins along b": {"Au2": 0.018}, "spins along a": {"Au2": 0.019}}}, "measured": ["Measured on Au4Mn (I4/m): magnetic anisotropy constant 0.3 MJ/m³ (uniaxial constant Ku, extrapolated to 0 K, torque magnetometry).", "Measured on MnAu4 (Ni4Mo type, I4/m): saturation moment per atom 0.83 μB (extrapolated to 0 K).", "Measured on MnAu4 (Ni4Mo type, I4/m): saturation moment per atom 0.83 μB (0 K, ordered state).", "Measured on Au4Mn (I4/m): saturation moment per atom 0.83 μB (macroscopic magnetization)."], "ground_state": {"method": "r²SCAN", "program": "dft", "energy_above_hull_meV_per_atom": 16, "magnetic_order": "ferromagnetic"}, "notes_on_the_results": {"notes": ["Spin–orbit coupling is added to the collinear state by second variation. In r²SCAN the spin moments within atomic spheres are Mn 4.23, Au2 0.04 μB.", "The easiest direction comes out as b. Spins along a cost 0.003 meV per magnetic atom more, and along c, the hardest, 0.945. The barrier between the first two is K = 0.005 MJ/m³, to within about 0.074 from the k-points and how they are summed. K is too near its error, so which direction is easier isn't settled.", "In meV per magnetic atom, the energy along a less that along b is made of +0.016 from spin–orbit coupling in second variation with smearing, −0.008 from removing the smearing and −0.005 from the dipolar fields between the atoms (without a sample's shape). Half the change in each element's spin–orbit energy is Mn −0.006, Au +0.017. That splits what two elements cause together equally between them, and would add up to the first part if second order were exact. The shares leave out what removing the smearing adds, so they are at best a rough guide to which element causes the anisotropy.", "Orbital moments are means over a site's atoms, projected on orthogonalised (Löwdin) atomic orbitals, in second variation, and positive where parallel to the atom's spin.", "The anisotropy field 2|K|/M would be 0.0207 T and the hardness 0.13, but no field, magnetic hardness or energy product is given as a value, since K's sign isn't settled.", "The dipolar part is summed over the spin density of the run without spin–orbit coupling. It leaves out each atom's field on itself, taking an atom to be all the points that lie nearest to it. With touching spheres as the atoms, it would be −0.0053 meV per magnetic atom, in place of −0.0051.", "In its projected form, r²SCAN sees the spin density only along the direction that is being tested, so a tilt of the spins away from that direction has no exchange field.", "The finest k-mesh has 13,824 points. The directions' energies are summed on it by tetrahedra, which have no smearing but converge more slowly with the k-mesh. The density, the spin and orbital moments and the elements' shares have a Gaussian smearing of 0.1 eV. The PAW data and the cutoff, of 528 eV, are the defaults of the DFT code.", "The remaining notes are on the crystal's structure and ground state.", "The crystal's structure is within 0.1 Å of space group I4/mmm.", "The crystal lies 16 meV per atom above another structure of this formula, one from the Materials Project in space group I4/m."]}, "run_times": {"this_property": ["r²SCAN single point (5 atoms, 512 k-points, spin-polarised): 12 s on 4 vCPUs (Intel Xeon).", "NumPy and SciPy, dipolar sum over the spin density: 2 s on 4 vCPUs (Intel Xeon).", "r²SCAN single point with force-theorem magnetic anisotropy, continued from the converged state, 3 runs (5 atoms, 512 k-points, spin-polarised): from 51 s to 4.8 min (13,824-point k-mesh for the non-self-consistent bands) on 4 vCPUs (Intel Xeon), summing to 7.5 min.", "Together these used 31 vCPU-minutes."]}}